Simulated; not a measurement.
{"formula": "NdTm3S6", "space_group": "P2_1/m", "property": "Bader charges", "method": {"name": "r²SCAN, with Bader's analysis of the density", "program": "our DFT code", "known_error": "In our tests on ten compounds of lanthanides with 4f in the core, our DFT code's charge on the lanthanide was 0.03 to 0.08 e higher than VASP's, and no other element's differed by more."}, "notes": ["Sites are numbered by element in the order of the structure's list, and are given only where an element's atoms differ by 0.05 e or more.", "A Bader charge is not an oxidation state: in a salt it's usually smaller, and in an alloy it also counts how the atoms share the space.", "Our own script averages the atoms' charges, and gives any maximum of the density on a bond between two like atoms of a non-metal or metalloid to those atoms.", "The remaining notes are on the crystal's structure and ground state.", "Nd and Tm are calculated as trivalent, with their 4f electrons held in the core, so those moments and levels are left out. Their PAW files are pslibrary's, regenerated with an added f projector that was set by agreement with VASP.", "Tm's empty 4f level may really lie below the conduction band, and narrow the gap.", "The gap in r²SCAN is typically 20 to 30% too narrow, by our tests."], "values": {"mean_charges_e": {"Nd": 1.97, "Tm": 1.99, "S": -1.32}, "charges_of_unlike_sites_e": {"S1": -1.31, "S2": -1.35, "S3": -1.3, "S4": -1.34, "S5": -1.3, "S6": -1.35}, "mean_basin_volumes_Å3": {"Nd": 18.6, "Tm": 14.4, "S": 27.8}}, "structure": {"cell": {"a": 10.956, "b": 3.937, "c": 11.219, "beta": 108.9}, "sites": [["Nd", "2e", 0.0495, 0.25, 0.1957], ["Tm", "2e", 0.1614, 0.25, 0.5871], ["Tm", "2e", 0.4419, 0.25, 0.333], ["Tm", "2e", 0.6798, 0.25, 0.0017], ["S", "2e", 0.1193, 0.25, 0.9637], ["S", "2e", 0.394, 0.25, 0.558], ["S", "2e", 0.4775, 0.25, 0.1118], ["S", "2e", 0.7332, 0.25, 0.7714], ["S", "2e", 0.8019, 0.25, 0.2513], ["S", "2e", 0.9183, 0.25, 0.5925]], "relaxed_in": "r²SCAN", "starting_structure": "a calculated one from the Materials Project"}, "ground_state": {"method": "r²SCAN", "program": "our DFT code", "energy_above_hull_meV_per_atom": 0, "magnetic_order_without_4f_moments": "none"}, "run_times": {"this_property": ["Our DFT code, r²SCAN single point with Bader charges (20 atoms, 90 k-points): 14 s on 16 vCPUs (AMD EPYC)."]}}